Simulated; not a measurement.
{"formula": "BiPt2O4", "space_group": "I4_1/a", "property": "relaxed structure and formation energy", "method": {"name": "r²SCAN", "program": "dft", "known_error": "On oxides and halides in our tests, it missed measured formation enthalpies by 0.07 eV per atom and volumes by 1% on average. Its competing phases and elements may have used any of our builds. Put on one zero, their energies agreed within 0.13 meV per atom in nine of ten, but about one magnetic run in fifty ended in another state."}, "notes": ["A learned potential took the relaxation's first steps, and DFT finished it. No distortion of lower symmetry was looked for, except any that an order of spins or orbitals brings, so the crystal may be unstable against one.", "The values with spin–orbit coupling rest on a further run, with no atom moved. All the others leave it out. In our tests on four compounds of Pb, formation energies lay 0.12 eV per atom below measured enthalpies on average without the coupling, and 0.03 below with it.", "The hull is built from a list of measured and predicted phases of these elements, in the same method. Most of those were relaxed by a learned potential and then loosely by DFT, which in a few left the potential's cell as it was.", "In our tests the cohesive energies of 22 transition metals missed by 0.4 eV per atom on average, and a compound carries its elements' errors in proportion.", "Without spin–orbit coupling, which lowers free atoms of Tl, Pb, Bi and Po, the cohesive energy is too high.", "The states at the Fermi level are averaged over about 0.1 eV.", "The formation energy is relative to rhombohedral Bi, fcc Pt and O₂ molecules."], "caution": "Some of these results are doubtful; see the notes after them.", "values": {"formation_energy_eV_per_atom": -0.863, "energy_above_hull_meV_per_atom": 0, "cohesive_energy_eV_per_atom": 4.44, "band_gap_eV": 0.0, "states_at_fermi_level_per_eV_per_atom": 0.31, "unenhanced_sommerfeld_coefficient_mJ_per_K2_per_mol_of_atoms": 0.74, "density_g_per_cm3": 12.34, "volume_Å3_per_atom": 12.74, "magnetic_order": "none", "formation_energy_with_spin_orbit_eV_per_atom": -0.804, "band_gap_with_spin_orbit_eV": 0.0, "states_at_fermi_level_with_spin_orbit_per_eV_per_atom": 0.31, "dimensions_of_bonding": 3, "is_polar": false, "nearest_neighbours_Å": {"Pt–O": 2.01, "Bi–O": 2.4}, "neighbours": {"Bi": "8 O (4 at 2.40 and 4 at 2.55 Å) [distorted BiO₈ triangular dodecahedron]", "Pt": "4 O (2 at 2.01 and 2 at 2.02 Å) and 2 Pt at 2.96 Å [PtO₄ square, angles 84 to 96°]", "O": "2 Pt at 2.01 and 2.02 Å (110° apart) and 2 Bi at 2.40 and 2.55 Å"}, "shortest_distances_of_other_pairs_Å": {"Bi–Pt": 3.55, "Bi–Bi": 3.9}, "lowest_mixture_of_other_formulas": [{"formula": "Bi3Pt3O11", "space_group": "Pn-3", "share_of_atoms": 0.809, "formation_energy_eV_per_atom": -0.992, "structure_is_from": "the Materials Project"}, {"formula": "Pt", "share_of_atoms": 0.107}, {"formula": "Pt3O4", "space_group": "Pm-3n", "share_of_atoms": 0.083, "formation_energy_eV_per_atom": -0.575, "structure_is_from": "the Materials Project"}], "energy_above_that_mixture_meV_per_atom": -13}, "structure": {"origin_choice": 2, "cell": {"a": 5.921, "c": 10.177}, "sites": [["Bi", "4a", 0, 0.25, 0.125], ["Pt", "8d", 0, 0, 0.5], ["O", "16f", 0.1585, 0.0493, 0.3264]], "relaxed_in": "r²SCAN", "before_relaxation": {"source": "a calculated one, made by putting other elements into a structure from the Materials Project or the Crystallography Open Database and relaxing it with the learned potential PET-OMat", "space_group": "I4_1/a", "origin_choice": 2, "cell": {"a": 5.983, "c": 10.221}, "sites": [["Bi", "4a", 0, 0.25, 0.125], ["Pt", "8d", 0, 0, 0.5], ["O", "16f", 0.1602, 0.0486, 0.3269]]}}, "notes_on_the_results": {"notes": ["Through its 8 O, Bi shares edges with 4 Bi and 4 Pt, and corners with 8 Pt. Through its 4 O, Pt shares edges with 2 Bi, and corners with 4 Bi and 4 Pt (Pt–O–Pt 110°).", "Learned potentials relaxed some other structures of this formula and put them higher, and DFT didn't calculate them, so one may still be lower. The nearest is in space group P-1, and is estimated to lie about 20 meV per atom higher.", "The relaxed crystal is itself among the listed phases, one from our own calculations.", "No lower state came from starting with parallel or opposed spins."]}, "run_times": {"relaxation_and_ground_state": ["r²SCAN single point, 6 runs (spin-polarised): from 4 s (14 atoms, 4×4×4 k-mesh) to 30 s (28 atoms, 64 k-points, light settings) on 16 vCPUs, summing to 73 s.", "r²SCAN single point, 5 runs (14 atoms): from 6 s (5×5×5 k-mesh, light settings) to 17 s (576 k-points) on 4 vCPUs, summing to 60 s.", "r²SCAN single point (14 atoms, 5×5×5 k-mesh, spin-polarised, light settings): 3 s on one H100 GPU.", "r²SCAN relaxation, 2 runs (14 atoms, 5 steps): 6 s (245 k-points) and 11 s (576 k-points) on 16 vCPUs (AMD EPYC).", "r²SCAN single point with band energies (14 atoms, 245 k-points, bands at 168 k-points): 11 s on 16 vCPUs (AMD EPYC).", "r²SCAN single point with density of states (14 atoms, 5×5×5 k-mesh, 10×10×10 k-mesh for the density of states): 12 s on 16 vCPUs (AMD EPYC).", "r²SCAN+SOC single point with density of states (14 atoms, 5×5×5 k-mesh, 10×10×10 k-mesh for the density of states): 26 s on 16 vCPUs (AMD EPYC).", "Together these used 41 vCPU-minutes and 3 s of an H100."]}}